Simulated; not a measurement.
{"formula": "SrMg2InSn2", "space_group": "P-3m1", "property": "orbital make-up of the electronic states", "method": {"name": "r²SCAN, with Löwdin's projections of the states", "program": "our DFT code", "known_error": "In our tests on 61 crystals, our DFT code and VASP agreed within 0.05 eV on a centre and 1 point on a share nine times in ten, but another choice of orbitals often changes a share by 10 to 60% of itself, and typically moves a centre by 0.1 eV, or by 0.3 for an early metal's d and 0.7 for a metal's p."}, "notes": ["Our DFT code projects the states on free atoms' orbitals, made orthogonal by Löwdin's method, and our own script averages over energy, so counts and shares are approximate.", "A shell's centre is the mean energy of the middle 80% of its filled states, over all its element's atoms, and its marks are the means around their 10% and 90% points. Its count includes its share of the bonds, so a formally empty shell has one too.", "Energies are from the Fermi level, and states are counted down to −17 eV. A shell may have gaps between its marks, so its centre is a mean and needn't be a level. Weight in a distant band can pull a mark far out, and the centre too.", "Densities of states are of both spins, and are converged to about 5%, except beside narrow peaks and in dips. Those at the Fermi level are averaged over about 0.1 eV, so beside a steep edge they take in its tail.", "The rest of the states lies in shells that aren't named, such as most elements' outer s, or in no orbital, as between the atoms. Most metals' empty p shells aren't projected on, so their neighbours' counts and shares take in part of that weight.", "The empty d shell of Sr is projected on for the shares, and not for the counts.", "The d shell of Sr is wide enough to take in part of the neighbours' states, so its weight at the Fermi level can be too high.", "These states are calculated without spin–orbit coupling, which would split In 5p and Sn 5p."], "structure": {"cell": {"a": 4.936, "c": 7.797}, "sites": [["Sr", "1a", 0, 0, 0], ["Mg", "2d", "1/3", "2/3", 0.3518], ["In", "1b", 0, 0, 0.5], ["Sn", "2d", "1/3", "2/3", 0.7473]], "relaxed_in": "r²SCAN", "starting_structure": "a calculated one from the Alexandria database"}, "values": {"filled_shells": {"In 5s": {"electrons_per_atom": 1.6, "centre_eV": -5.02, "lower_mark_eV": -8.5, "upper_mark_eV": -0.7}, "In 5p": {"electrons_per_atom": 2.3, "centre_eV": -3.4, "lower_mark_eV": -7.8, "upper_mark_eV": -1.0}, "Sn 5s": {"electrons_per_atom": 1.7, "centre_eV": -6.98, "lower_mark_eV": -8.6, "upper_mark_eV": -3.3}, "Sn 5p": {"electrons_per_atom": 3.7, "centre_eV": -1.85, "lower_mark_eV": -4.5, "upper_mark_eV": -0.4}}, "states_at_the_fermi_level_per_eV_per_atom": 0.41, "mean_states_per_eV_per_atom_in_ranges_from_the_fermi_level": {"−1.5 to 0 eV": 0.54, "−0.3 to 0 eV": 0.41, "0 to 0.3 eV": 0.42, "0 to 1.5 eV": 0.28}, "shares_at_the_fermi_level_percent": {"Sn 5p": 57, "In 5s": 17, "Sr 4d": 8, "In 5p": 4, "Sn 5s": 1, "the rest": 13}, "states_at_the_fermi_level_per_eV_per_atom_of_its_element": {"Sr 4d": 0.2, "In 5s": 0.42, "In 5p": 0.11, "Sn 5s": 0.016, "Sn 5p": 0.7}}, "ground_state": {"method": "r²SCAN", "program": "our DFT code", "energy_above_hull_meV_per_atom": 84, "magnetic_order": "none"}, "notes_on_the_results": {"notes": ["Within 1.5 eV of the Fermi level the density of states, per eV and atom and averaged over about 0.1 eV, is highest (0.72) at −0.60 eV. It stays above half of that from −2.63 to +0.23 eV, which reaches beyond those 1.5 eV. Within 1.5 eV of the Fermi level it is lowest (0.053) at +0.65 eV."]}, "run_times": {"this_property": ["Our DFT code, r²SCAN single point with density of states, 2 runs (6 atoms, 320 k-points, 2,025-point k-mesh for the density of states): 12 to 13 s each on 16 vCPUs (AMD EPYC).", "Of these, the runs added for the analysis of the shells (methods run: r²SCAN) used 3.2 vCPU-minutes.", "Of these, the runs added for the analysis of the Fermi level (methods run: r²SCAN) used 3.5 vCPU-minutes.", "A calculation may also rest on runs that weren't added for it."]}}